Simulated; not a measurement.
{"formula": "MgBe13", "space_group": "Fm-3c", "property": "optical response and colour of a metal", "method": {"name": "r²SCAN", "program": "dft", "known_error": "In our tests on 21 metals, its reflectance near 633 nm missed the measured one by 4 percentage points in the median, but by 19 to 28 in copper, TiN and AuAl₂, and in an earlier test by 38 in VN."}, "notes": ["The spectrum is that of independent particles, without local fields or spin–orbit coupling. The free electrons' damping isn't calculated, but taken as 0.1 eV. The transitions between bands are smeared by 0.1 eV, and their lifetimes, which would smooth peaks and dips, are left out.", "A reflectance is a flat surface's at normal incidence, and the colour is that of its mirror reflection in daylight. They and ε are means over polarisations. The film is free-standing and has that mean ε, and the sunlight is AM1.5G. The sphere is far smaller than the wavelength, and a value for a range is a mean over photon energy.", "The lowest plasmon is taken as the first energy at which ε₁ rises through zero with an ε₂ under 2, or under 5 if that zero is sharp. The strongest peak of energy loss can lie far higher. Over 8 eV ε₁ often grazes zero, so the plasmon can be many eV wide, and another zero could have counted. Its energy hasn't been tested against measurement."], "structure": {"cell": {"a": 10.084}, "sites": [["Mg", "8a", 0.25, 0.25, 0.25], ["Be", "8b", 0, 0, 0], ["Be", "96i", 0, 0.1126, 0.1777]], "relaxed_in": "r²SCAN", "starting_structure": "a calculated one from the Materials Project"}, "values": {"unscreened_plasma_energy_of_free_electrons_eV": 3.64, "lowest_plasmon_eV": 18.01, "interband_onset_eV": null, "reflectance_percent": {"450 nm": 59, "550 nm": 62, "633 nm": 58, "650 nm": 57}, "permittivity_at_633_nm": {"ε1": 11, "ε2": 33}, "interband_ε2": {"0.5 eV": 14, "0.75 eV": 15, "1 eV": 16, "1.25 eV": 17, "1.5 eV": 25, "2 eV": 33, "3 eV": 13, "5 eV": 9.5}, "colour_CIELAB": {"L*": 83, "a*": -5, "b*": 1, "C*": 5}, "sunlight_absorbed_by_an_opaque_piece_percent": 44, "daylight_through_a_10_nm_film_percent": 12, "absorption_of_a_small_sphere_in_water_um2_per_um3": {"400 to 700 nm": 12, "700 to 1350 nm": 3.3}, "mean_interband_ε2_from_800_to_2500_nm": 17}, "ground_state": {"method": "r²SCAN", "program": "dft", "energy_above_hull_meV_per_atom": 0, "magnetic_order": "none"}, "notes_on_the_results": {"notes": ["The mean ε₁ first rises through zero at 0.73 eV, but with an ε₂ of 18 that is too damped to count as a plasmon. The lowest zero that is sharp, or has little loss, is the plasmon at 18.01 eV.", "Up to 8 eV, the mean ε₂ of the transitions between bands has a local peak of 36 at 2.2 eV. It is already over 1 at 0.3 eV, the lowest energy that is looked at, so no onset is given. A clear window, in which it stays under 1 just above the plasmon, is looked for only where the plasmon lies under 5 eV.", "The absorption of a small sphere of it in water has no strong, clear peak between 0.5 and 5 eV, but rises to 56 μm² per μm³ by 5 eV. The sphere's plasmon needs ε₁ near −3.5 and a small ε₂."]}, "run_times": {"this_property": ["r²SCAN single point with independent-particle optics (28 atoms, 6×6×6 k-mesh, 89 empty bands): 4.0 min on 4 vCPUs (AMD EPYC)."]}}